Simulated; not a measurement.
{"formula": "Au2AlTe3", "space_group": "Cc", "property": "Bader charges", "method": {"name": "r²SCAN+rVV10, with Bader's analysis of the density", "program": "our DFT code", "known_error": "In our tests on over 100 crystals, our DFT code's and VASP's mean charges of an element differed by 0.01 e in the median, and by about 0.3 e at most, in perchlorates, where our DFT code's match a calculation with all the electrons."}, "notes": ["Sites are numbered by element in the order of the structure's list, and are given only where an element's atoms differ by 0.05 e or more.", "A Bader charge is not an oxidation state: in a salt it's usually smaller, and in an alloy it also counts how the atoms share the space.", "Our own script averages the atoms' charges, and gives any maximum of the density on a bond between two like atoms of a non-metal or metalloid to those atoms.", "Electrons between the atoms, as in an electride, count as an atom's unless the density has a maximum there.", "The values leave out spin–orbit coupling."], "values": {"mean_charges_e": {"Au": -0.25, "Al": 1.92, "Te": -0.48}, "charges_of_unlike_sites_e": {"Te1": -0.31, "Te2": -0.81, "Te3": -0.3}, "mean_basin_volumes_Å3": {"Au": 28.3, "Al": 9.2, "Te": 37.2}}, "structure": {"cell": {"a": 7.573, "b": 13.202, "c": 7.523, "beta": 109.32}, "sites": [["Au", "4a", 0, 0.0823, 0], ["Au", "4a", 0.0153, 0.2566, 0.502], ["Al", "4a", 0.0229, 0.4171, 0.0126], ["Te", "4a", 0.3891, 0.4123, 0.124], ["Te", "4a", 0.3884, 0.078, 0.1376], ["Te", "4a", 0.3922, 0.2467, 0.6249]], "relaxed_in": "r²SCAN+rVV10", "starting_structure": "a calculated one from the Alexandria database"}, "ground_state": {"method": "r²SCAN+rVV10", "program": "our DFT code", "energy_above_hull_meV_per_atom": 86, "magnetic_order": "none"}, "run_times": {"this_property": ["Our DFT code, r²SCAN+rVV10 single point with Bader charges (12 atoms, 294 k-points): 39 s on 16 vCPUs (AMD EPYC)."]}}